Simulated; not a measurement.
{"series": "Decomposition of Ir(L)3 in the gas", "what_changes": "the ligand L", "about": "These values are gathered from the members' own records, and the series may have further members that aren't given here. A pair of members is compared in the methods that have both. The methods disagree on it if two put it in opposite orders, each by more than any stated margin, and it's otherwise too close to tell if one is within that margin. Signs are counted likewise. A percentage is null where the mean size is within the margin. Agreement between methods doesn't show that they're right.", "quantities": [{"quantity": "log10 of the forward rate per second of the first step of decomposition, or of a ceiling on it, at 300 °C", "methods_and_checks": ["Single points in Gaussian bases in the DFT code, on PBE0-D3(BJ) structures, for the single steps that a search with the learned potential OrbMol-v2 found likeliest. Saddles have transition-state theory's rates, and bonds that break without one a ceiling, from rejoining at every collision. The rates are for 10 Pa of the vapour in 100 Pa of N2, and are forward ones alone, so less is lost where the products rejoin. Surfaces, chains and routes of several steps aren't counted, and can be far faster. Against 5 measured rates of silanes' and aluminium alkyls' eliminations at high pressure, the rates were off by a mean factor of 18.1 in ωB97M-V, 19.8 in PBE0-D3(BJ) and 86.0 in r²SCAN-D4. As free-energy barriers, in ωB97M-V, 8 differences between them of over 0.2 eV (0.68 on average) were 29% off, and 100% had the right sign. So ωB97M-V missed our pass mark (tenfold, with differences under 50% off and 85% right in sign). No transition metal's rate was checked, nor the slowing at low pressure."], "members": [{"member": "Ir(acac)3", "note": "In ωB97M-V at 300 °C the fastest is Ir(acac)3 → Ir(acac)2 + acac, which has only a ceiling. It's for single molecules, with no oligomer counted.", "ωB97M-V": -6.2, "PBE0-D3(BJ)": -5.6, "r²SCAN-D4": -6.4, "ωB97M(2)": -7.9}, {"member": "IrCl3", "note": "In ωB97M-V at 300 °C the fastest is IrCl3 → IrCl2 + Cl, which has only a ceiling. The vapour is then mostly oligomers, whose own channels weren't calculated, so this is only the route through the few single molecules, and not the vapour's rate. Its own record has doubts.", "ωB97M-V": -9.7, "PBE0-D3(BJ)": -12.3, "r²SCAN-D4": -14.4, "ωB97M(2)": -13.8, "CCSD(T)": -9.9}, {"member": "IrF3", "note": "In ωB97M-V at 300 °C the fastest is IrF3 → IrF2 + F, which has only a ceiling. It's for single molecules, with no oligomer counted. Its own record has doubts.", "ωB97M-V": -13.8, "PBE0-D3(BJ)": -14.6, "r²SCAN-D4": -16.6, "ωB97M(2)": -14.6, "CCSD(T)": -13.8}, {"member": "IrI3", "note": "In ωB97M-V at 300 °C the fastest is IrI3 → IrI2 + I, which has only a ceiling. It's for single molecules, with no oligomer counted. Its own record has doubts.", "ωB97M-V": -0.3, "PBE0-D3(BJ)": -3.2, "r²SCAN-D4": -4.0, "ωB97M(2)": -3.8, "CCSD(T)": -2.7}, {"member": "IrO3", "note": "In ωB97M-V at 300 °C the fastest is IrO3 → IrO2 + O, which has only a ceiling. It's for single molecules, with no oligomer counted. Its own record has doubts.", "ωB97M-V": -22.1, "PBE0-D3(BJ)": -24.5, "r²SCAN-D4": -30.0, "ωB97M(2)": -23.9, "CCSD(T)": -24.2}], "agreement": {"margin": 0.5, "all methods": {"on_each_member's_sign": {"agree": 4, "disagree": 0, "too_close_to_tell": 1}, "on_each_pair's_order": {"agree": 10, "disagree": 0}}, "PBE0-D3(BJ) against ωB97M-V": {"on_each_member's_sign": {"agree": 4, "disagree": 0, "too_close_to_tell": 1}, "on_each_pair's_order": {"agree": 10, "disagree": 0}, "mean_difference": -1.62, "mean_absolute_difference_as_percent_of_the_mean_size": 17.9, "mean_absolute_difference_in_changes_between_members_as_percent_of_their_mean_size": 17.2}, "r²SCAN-D4 against ωB97M-V": {"on_each_member's_sign": {"agree": 4, "disagree": 0, "too_close_to_tell": 1}, "on_each_pair's_order": {"agree": 10, "disagree": 0}, "mean_difference": -3.86, "mean_absolute_difference_as_percent_of_the_mean_size": 37.0, "mean_absolute_difference_in_changes_between_members_as_percent_of_their_mean_size": 33.8}, "ωB97M(2) against ωB97M-V": {"on_each_member's_sign": {"agree": 4, "disagree": 0, "too_close_to_tell": 1}, "on_each_pair's_order": {"agree": 10, "disagree": 0}, "mean_difference": -2.38, "mean_absolute_difference_as_percent_of_the_mean_size": 22.8, "mean_absolute_difference_in_changes_between_members_as_percent_of_their_mean_size": 16.4}, "CCSD(T) against ωB97M-V": {"on_each_member's_sign": {"agree": 3, "disagree": 0, "too_close_to_tell": 1}, "on_each_pair's_order": {"agree": 6, "disagree": 0}, "mean_difference": -1.17, "mean_absolute_difference_as_percent_of_the_mean_size": 10.2, "mean_absolute_difference_in_changes_between_members_as_percent_of_their_mean_size": 13.1}}}]}